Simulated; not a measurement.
{"film": "amorphous Ga–Zn oxide (Ga:Zn = 5:1)", "defect": "one added H", "method": "Plane-wave PAW DFT in VASP 6.6.1, with the potentials In_d, Ga_d_GW, Zn, O and H, at 450 eV, in a periodic amorphous cell of about 72 metal atoms, made self-consistent at the one k-point (¼, ¼, ¼). Each run begins with a rough one in PBEsol, which in a charged cell gives a BRMIX warning, as it starts from neutral atoms. Every run is a single point at a structure that r²SCAN relaxed in our DFT code, in a cell that a learned potential had quenched. A defect's structure is a minimum from a search about one site. It needn't be the lowest there, nor its charge the stable one. The cell has one defect for about 100 O, and a uniform background cancels any charge. Its O are matched to the perfect film's by the least movement, which also names any vacant site, and a distance from the defect is from the nearest of that site and its H. r²SCAN and LAK are meta-GGAs, and HSE06 is a screened hybrid. A quadrupole coupling, as NMR sees it, is C_Q = eQV_zz/h, where V_zz is the largest principal value in size of the electric field gradient at the nucleus, with the atoms at rest and no spin. η is that tensor's asymmetry, from 0 to 1, and near 1 the sign of C_Q means little. Q is 2.85783 for ²H, −25.58 for ¹⁷O, 772 for ¹¹⁵In, 107 for ⁷¹Ga and 122 for ⁶⁷Zn, in mb (Pyykkö, Mol. Phys. 116, 1328, 2018), the last good to 8%. The cores are frozen, so their polarisation is left out. The atoms described are any H, any hydroxyl's O, the nearest metal to any H on metal and, where electrons are trapped, the nearby metal or pair of metals whose spheres gain most s electrons in r²SCAN. Beside an H, those must also match the metals that hold the electrons in our DFT code. If that leaves no O or no metal, the most changed one is added, which is that within 4 Å whose 1s level the defect moves most, up or down. In, Ga and Zn count as bonded to O within 2.65, 2.35 and 2.5 Å, and to H within 2.45, 2.2 and 2.25, and H to O within 1.3.", "film's_making": "The film is modelled by 8 cubic, periodic and stoichiometric cells of 174 atoms, with no surface and no hydrogen of their own. A learned potential cooled each from a melt, at 10 K/ps from 1,900 to 700 K, at no pressure. r²SCAN relaxed the cells to zero pressure, though a cube keeps a shear stress of about 1 GPa, and aged them: it put a vacancy (neutral, and +2) or a proton at each O, or a hydride beside each metal atom, relaxed, undid that and relaxed again, and kept any form that was over 0.04 eV lower with no O–O or metal–metal bond. A wider search can still find lower ones. A sputtered or ALD film isn't made so, and its structure may differ.", "known_errors": "Against PySCF's r²SCAN with all electrons in 11 small molecules, the gradients at In, Ga and Zn were on average 10 to 12% too small with the usual potentials, and 2 to 4% with semicore ones, which free the next s and p shells. With either they were about 4% too small at O, and 3% too large at H. In four cells of amorphous InGaZnO₄, semicore potentials raised In's by 10%, Ga's by 9% and Zn's by 4%. No value here is corrected for that. In five defects' cells with the usual potentials, a cutoff of 600 eV or four k-points moved an element's in r²SCAN by under 1% on average. No larger cell was tried, and no second code has repeated a film.", "lab_check": "Against seven measured couplings of Zn, Ga and O in crystalline oxides and hydroxides, r²SCAN's median miss was 20%, which misses our bar of 15%, LAK's 20% and HSE06's 18%. r²SCAN's were 20 to 26% too small at three Ga, 43% at the one Zn, and up to 17% too large at three O. With semicore potentials, which we tried afterwards, its median miss was 18%. We found none at In or H, or in a film.", "series": "Quadrupole couplings: added H atoms in amorphous Ga–Zn oxide (Ga:Zn = 5:1)", "cell": {"name": "cell 4, site 165", "atoms_with_no_defect": "Ga60 Zn12 O102", "side_Å": 12.78, "film's_density_g/cm³": 5.2}, "charge": "−1", "hydrogen_is": "H on metal", "atoms_within_4_Å_of_the_defect_or_described_below,_by_their_numbers_in_this_cell,_xyz_in_Å": "H 174: 0.00 0.00 0.00; Zn 67: -1.35 -0.29 -1.00; Ga 14: -0.08 0.92 1.47; O 153: 1.81 1.18 0.91; O 127: -0.92 -0.54 2.26; O 103: -1.15 -2.19 -0.54; O 96: -1.04 2.32 0.47; O 89: -0.68 1.00 -2.29; Ga 40: 2.55 0.28 -0.56; Ga 11: -0.85 -2.14 1.25; O 95: 2.64 -1.50 -0.21; O 114: -3.13 0.40 -0.56; O 165: 2.19 0.87 -2.27; Ga 28: 0.78 2.09 -2.39; O 120: 0.73 -2.51 2.07; Ga 30: -0.09 -3.01 -1.82; O 75: 1.28 -1.91 -2.67; Ga 10: -2.71 2.25 -0.34; O 116: -0.05 2.23 2.89; O 110: 1.11 3.38 -1.14; Ga 4: 0.20 3.72 0.40", "about_this_form": ["This form came from a search for H on metal, which usually isn't the lowest at this charge: in r²SCAN a hydroxyl beside a metal–metal bond is often lower."], "nuclei": [{"nucleus": "²H of atom 174", "is": "an H on metal", "neighbours_(and_how_many_O_each_metal_has)": "Zn at 1.70 Å (3 O), Ga at 1.73 Å (4 O); nearest O at 2.35 and 2.50 Å", "C_Q_MHz": {"r²SCAN": 0.055, "LAK": 0.057, "HSE06": 0.057}, "η": {"r²SCAN": 0.4, "LAK": 0.39, "HSE06": 0.42}}, {"nucleus": "¹⁷O of atom 120", "is": "the most changed O within 4 Å", "neighbours_(and_how_many_O_each_metal_has)": "Ga at 1.82 Å (4 O), Ga at 1.89 Å (5 O), Ga at 1.94 Å (5 O)", "from_the_defect_Å": 3.33, "in_the_perfect_film": "Ga at 1.81 Å (4 O), Ga at 1.84 Å (4 O), Ga at 2.03 Å (5 O)", "moved_from_there_Å": 0.19, "in_the_perfect_film_in_r²SCAN": {"C_Q_MHz": 5.25, "η": 0.32}, "C_Q_MHz": {"r²SCAN": 4.53, "LAK": 4.24, "HSE06": 4.7}, "η": {"r²SCAN": 0.45, "LAK": 0.46, "HSE06": 0.43}}, {"nucleus": "⁶⁷Zn of atom 67", "is": "the nearest metal to an H on metal", "neighbours": "O at 1.95, 1.96 and 1.97 Å; H at 1.70 Å; nearest metal Ga at 2.96 Å", "from_the_defect_Å": 1.7, "in_the_perfect_film": "O at 1.94, 1.95, 1.99 and 2.11 Å; nearest metal Ga at 2.83 Å", "moved_from_there_Å": 0.23, "in_the_perfect_film_in_r²SCAN": {"C_Q_MHz": 23.2, "η": 0.8}, "C_Q_MHz": {"r²SCAN": 25.7, "LAK": 26.0, "HSE06": 25.6}, "η": {"r²SCAN": 0.38, "LAK": 0.37, "HSE06": 0.4}}], "other_atoms_within_4_Å": {"columns": "the atom (and its neighbours), its distance from the defect in Å, C_Q in MHz in the perfect film in r²SCAN, the same here in r²SCAN, LAK and HSE06, and η here in r²SCAN", "rows": ["Ga 14 (4 O and 1 H, was 4 O) 1.73 -22.4 22.1 22.3 22.8 0.30", "O 153 (Ga3) 2.35 6.07 5.38 5.04 5.58 0.32", "O 127 (Ga3, was Ga2Zn) 2.50 -4.73 -3.57 -3.34 -3.72 0.94", "O 103 (Ga2Zn) 2.53 4.80 5.02 4.70 5.16 0.76", "O 96 (Ga3) 2.58 6.24 6.62 6.30 6.77 0.42", "O 89 (Ga2Zn) 2.59 6.14 5.50 5.16 5.66 0.62", "Ga 40 (4 O) 2.62 -14.7 12.6 12.5 12.8 0.97", "Ga 11 (4 O) 2.62 -19.2 -19.5 -19.6 -20.4 0.62", "O 95 (Ga3) 3.04 5.75 6.08 5.81 6.20 0.22", "O 114 (Ga2Zn, was Ga3Zn) 3.21 -2.62 -2.79 -2.67 -2.88 0.73", "O 165 (Ga3) 3.27 5.53 5.66 5.36 5.80 0.17", "Ga 28 (4 O) 3.27 -13.0 -12.2 -12.2 -12.7 0.99", "Ga 30 (5 O) 3.52 -6.8 5.5 5.5 5.8 0.98", "O 75 (Ga3) 3.53 4.48 4.44 4.12 4.62 0.60", "Ga 10 (4 O) 3.53 17.8 15.5 15.7 15.8 0.67", "O 116 (Ga2Zn) 3.65 5.56 5.10 4.81 5.27 0.54", "O 110 (Ga2Zn) 3.74 5.75 5.56 5.23 5.69 0.29", "Ga 4 (4 O) 3.74 -30.7 31.3 31.4 32.3 0.70"]}, "run_times": ["r²SCAN ground state, with core levels and field gradients, in VASP, 2 runs (174 to 175 atoms): 477 to 527 s each on 16 vCPUs (AMD EPYC, Intel Xeon).", "LAK ground state, with core levels and field gradients, in VASP (175 atoms): 585 s on 16 vCPUs (AMD EPYC).", "HSE06 ground state, with core levels and field gradients, in VASP (175 atoms): 4,078 s on 16 vCPUs (AMD EPYC)."]}